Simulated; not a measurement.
{"material": "amorphous Al₆₁B₃₃Si₆ oxynitride with 39% N", "family": "silicate glasses and oxynitrides", "design": {"base": "Al", "second": "Si", "second_percent": 6, "third": "B", "third_percent": 33, "fourth": null, "fourth_percent": 0, "nitrogen": 39}, "nominal_atomic_percent": {"Al": 26.75, "B": 14.47, "N": 21.9, "O": 34.25, "Si": 2.63}, "method": "One cell of this glass, which learned potentials quenched from the melt and DFT then relaxed. One cell's values scatter about the glass's. Springs kept the hot anions from pairing. So fast a quench leaves more disorder than a real glass has, and the composition may really crystallise or unmix. VASP then calculated the cells in r²SCAN+rVV10 at one k-point, without spin. A cell counts as relaxed if no force is over 0.15 eV/Å. A learned potential proposes how the ions follow a strain or a field, and directions in which it slides are pinned. That can leave one cell's modulus a fifth too high. The moduli are Voigt's averages, an upper bound. Neighbours are counted within 1.32 times the cation's usual distance to its three nearest anions, and their means are over the cations. The mean bond length averages each kind of bond's median. The formation energy is from the elements' crystals and molecules, whose runs had their own cutoff and k-meshes, with no correction. The electrons' responses are plain r²SCAN's. The spectrum is of independent electrons on a finer mesh, with the empty bands raised by HSE06's shift. Tauc's line is fitted where α is 30,000 to 200,000 per cm, and no gap is given where it ends well below the cells' lowest transitions. The index is at 633 nm, from ε∞ in a finite field, with that spectrum's dispersion.", "check_against_measurements": {"summary": "Against measurements on dense films and bulk glasses of oxides and oxynitrides, this method's mean error, and its root-mean-square error in a change, were: density 1% low and 5% (45 cases); Young's modulus 18% low and 21% (29 cases); index 1% high and 3% (34 cases); dielectric constant κ 3% low and 37% (76 cases); Tauc gap 13% low and 23% (31 cases, and 1 with no value). Over amorphous materials of all sorts, they were 1% high and 2% for 50 bond lengths, and 1% high and 13% for 53 coordination numbers. No formation energy or thermal conductivity was compared.", "properties": {"density": {"bar": "met", "least_change_taken_as_resolved": "12%"}, "Young's modulus": {"bar": "missed, with an error in a change of 21% (23% among films), against a bar of 11% and 64% for predicting no change", "least_change_taken_as_resolved": "26%"}, "refractive index": {"bar": "missed, with an error in a change of 4.1% among films, against a bar of 3.5% and 19% for predicting no change", "least_change_taken_as_resolved": "7%"}, "dielectric constant κ": {"bar": "missed, with an error in a change of 37% (45% among films), against a bar of 15% and 90% for predicting no change", "least_change_taken_as_resolved": "57%"}, "Tauc gap": {"bar": "missed, with an error in a change of 23%, against a bar of 9% and 39% for predicting no change", "least_change_taken_as_resolved": "26%"}, "mean bond length": {"bar": "missed, with an error in a change of 2.7% among films, against a bar of 2% and 22% for predicting no change", "least_change_taken_as_resolved": "4%"}, "mean coordination number": {"bar": "missed, with an error in a change of 13% (15% among films), against a bar of 10% and 69% for predicting no change", "least_change_taken_as_resolved": "17%"}}}, "atoms_in_the_cell": {"Al": 27, "B": 15, "N": 22, "O": 34, "Si": 2}, "density_g_per_cm3": 2.805, "youngs_modulus_gpa": 145.044, "mean_coordination": 3.886, "mean_bond_length_angstrom": 1.724, "formation_energy_ev_per_atom": -2.197, "static_dielectric_constant": 7.611, "refractive_index": 1.794, "tauc_gap_ev": 4.262, "bulk_modulus_gpa": 119.378, "shear_modulus_gpa": 55.894, "electronic_dielectric_constant": 3.144, "hse06_gap_between_levels_at_gamma_ev": 4.176, "failures": [], "structure_from_the_learned_potential": {"cubic_cell_side_angstrom": 10.22, "positions_angstrom": {"Al": [[9.976, 3.623, 8.901], [2.702, 2.481, 6.795], [4.844, 5.042, 5.677], [5.17, 8.895, 0.434], [3.46, 7.119, 6.664], [9.537, 8.74, 2.119], [6.702, 0.837, 8.837], [1.725, 2.496, 3.412], [1.58, 5.988, 10.169], [2.768, 3.29, 0.388], [2.15, 4.863, 7.812], [3.619, 0.023, 7.818], [0.842, 6.184, 2.849], [8.039, 3.574, 1.64], [6.26, 6.998, 8.553], [6.621, 8.425, 3.435], [7.452, 9.312, 6.394], [9.223, 6.037, 0.003], [5.663, 5.901, 1.289], [9.349, 7.469, 5.029], [0.31, 2.729, 5.819], [0.948, 1.133, 9.296], [4.176, 7.518, 3.314], [7.277, 4.296, 9.339], [3.946, 0.094, 3.062], [8.282, 4.9, 6.431], [7.14, 5.748, 3.896]], "B": [[0.376, 8.499, 9.765], [9.14, 1.133, 7.508], [2.601, 9.302, 5.354], [5.219, 2.493, 4.221], [9.188, 3.671, 3.925], [3.903, 4.029, 2.62], [5.304, 3.03, 9.51], [5.102, 1.413, 6.425], [6.062, 0.785, 4.543], [4.657, 4.852, 7.917], [9.465, 1.412, 2.748], [1.118, 0.039, 3.625], [0.006, 10.044, 5.744], [2.81, 8.499, 9.757], [2.57, 6.086, 4.194]], "N": [[8.25, 1.672, 1.931], [1.776, 7.787, 10.167], [6.549, 9.739, 4.824], [3.769, 6.377, 4.92], [4.912, 6.213, 7.448], [6.546, 10.099, 0.118], [1.883, 6.525, 7.193], [5.262, 1.323, 3.393], [10.103, 0.114, 2.887], [5.937, 2.034, 5.454], [3.832, 9.248, 9.366], [0.243, 5.528, 8.933], [1.26, 9.725, 4.981], [4.764, 8.949, 2.208], [3.723, 4.068, 7.017], [10.064, 2.555, 3.456], [8.371, 4.525, 3.174], [9.368, 6.367, 6.428], [5.902, 6.717, 2.941], [10.002, 1.068, 6.371], [2.807, 3.255, 2.246], [5.47, 4.299, 8.895]], "O": [[10.194, 8.16, 8.424], [0.481, 9.884, 10.048], [2.512, 6.874, 2.971], [1.049, 3.458, 7.362], [8.898, 4.054, 0.137], [2.273, 1.165, 8.088], [7.783, 9.198, 2.269], [9.224, 9.092, 5.781], [6.68, 5.051, 5.511], [6.727, 8.388, 7.63], [5.35, 0.798, 7.67], [8.367, 3.928, 7.878], [2.717, 4.801, 9.602], [7.683, 6.116, 9.265], [7.739, 7.36, 4.432], [1.17, 2.694, 10.064], [10.065, 7.537, 3.356], [6.627, 2.443, 9.553], [2.22, 0.716, 3.07], [4.207, 2.438, 10.006], [1.447, 5.322, 4.284], [3.078, 8.935, 6.631], [3.51, 9.103, 4.355], [9.212, 3.777, 5.33], [6.699, 4.515, 0.996], [4.689, 3.763, 3.953], [3.773, 1.172, 6.177], [5.536, 7.184, 0.017], [9.582, 1.766, 8.646], [9.55, 7.861, 0.554], [0.47, 5.624, 1.287], [7.915, 0.519, 7.542], [1.935, 2.629, 5.163], [4.249, 5.029, 1.81]], "Si": [[7.373, 0.343, 1.439], [0.272, 6.722, 7.655]]}}, "structure_relaxed_by_dft": {"cubic_cell_side_angstrom": 10.212, "positions_angstrom": {"Al": [[9.974, 3.618, 8.895], [2.698, 2.478, 6.796], [4.832, 5.021, 5.658], [5.171, 8.888, 0.437], [3.465, 7.112, 6.661], [9.512, 8.738, 2.115], [6.713, 0.832, 8.838], [1.731, 2.491, 3.417], [1.577, 5.981, 10.165], [2.766, 3.294, 0.389], [2.14, 4.86, 7.802], [3.622, 0.029, 7.816], [0.836, 6.184, 2.843], [8.043, 3.574, 1.635], [6.257, 6.997, 8.553], [6.608, 8.416, 3.443], [7.451, 9.302, 6.401], [9.202, 6.028, 0.002], [5.658, 5.903, 1.293], [9.332, 7.464, 5.023], [0.315, 2.732, 5.809], [0.944, 1.139, 9.296], [4.166, 7.525, 3.315], [7.275, 4.279, 9.332], [3.957, 0.098, 3.058], [8.267, 4.884, 6.424], [7.124, 5.741, 3.892]], "B": [[0.366, 8.498, 9.758], [9.135, 1.135, 7.492], [2.608, 9.302, 5.353], [5.233, 2.492, 4.207], [9.184, 3.673, 3.92], [3.902, 4.018, 2.606], [5.301, 3.017, 9.503], [5.111, 1.425, 6.431], [6.067, 0.769, 4.544], [4.658, 4.847, 7.911], [9.468, 1.416, 2.741], [1.124, 0.027, 3.618], [0.01, 10.038, 5.739], [2.798, 8.504, 9.756], [2.571, 6.077, 4.189]], "N": [[8.243, 1.683, 1.936], [1.767, 7.781, 10.158], [6.53, 9.714, 4.841], [3.764, 6.372, 4.911], [4.915, 6.21, 7.445], [6.547, 10.083, 0.125], [1.877, 6.52, 7.164], [5.299, 1.32, 3.369], [10.103, 0.113, 2.882], [5.942, 2.033, 5.446], [3.824, 9.256, 9.375], [0.244, 5.528, 8.923], [1.266, 9.713, 4.981], [4.774, 8.946, 2.208], [3.717, 4.067, 7.0], [10.065, 2.559, 3.456], [8.372, 4.534, 3.172], [9.353, 6.355, 6.42], [5.884, 6.714, 2.941], [9.997, 1.072, 6.358], [2.807, 3.244, 2.242], [5.466, 4.276, 8.88]], "O": [[10.185, 8.162, 8.409], [0.471, 9.884, 10.046], [2.506, 6.872, 2.957], [1.046, 3.456, 7.361], [8.895, 4.044, 0.13], [2.269, 1.163, 8.087], [7.765, 9.205, 2.283], [9.211, 9.085, 5.773], [6.667, 5.034, 5.502], [6.715, 8.4, 7.653], [5.352, 0.809, 7.679], [8.362, 3.919, 7.873], [2.713, 4.796, 9.582], [7.671, 6.103, 9.251], [7.725, 7.348, 4.427], [1.167, 2.705, 10.054], [10.048, 7.534, 3.353], [6.636, 2.437, 9.565], [2.232, 0.716, 3.068], [4.198, 2.43, 10.003], [1.445, 5.308, 4.269], [3.095, 8.929, 6.632], [3.515, 9.094, 4.348], [9.201, 3.77, 5.332], [6.715, 4.537, 0.996], [4.683, 3.76, 3.949], [3.78, 1.176, 6.177], [5.523, 7.175, 0.019], [9.572, 1.763, 8.64], [9.528, 7.844, 0.554], [0.465, 5.612, 1.285], [7.908, 0.52, 7.529], [1.942, 2.628, 5.164], [4.252, 5.008, 1.784]], "Si": [[7.318, 0.37, 1.473], [0.268, 6.717, 7.639]]}}, "run_times": ["melt and quench on the learned potential PET-MAD-S 1.6 (with VASP's single points, to correct its pressure), 6 runs (100 to 105 atoms): 6,500 to 7,414 s each on 4 vCPUs (AMD EPYC).", "r²SCAN+rVV10 relaxation in VASP, 6 runs (100 to 105 atoms): 225 to 453 s each on 16 vCPUs (AMD EPYC, Intel Xeon).", "r²SCAN response to a field in VASP, 4 runs (100 to 105 atoms): 790 to 2,144 s each on 16 vCPUs (AMD EPYC).", "r²SCAN+rVV10 force constants in VASP, 4 runs (100 to 105 atoms): 461 to 1,754 s each on 16 vCPUs (AMD EPYC, Intel Xeon).", "r²SCAN+rVV10 elastic constants in VASP, 6 runs (100 to 105 atoms): 725 to 873 s each on 16 vCPUs (AMD EPYC).", "HSE06 levels in VASP, 4 runs (100 to 105 atoms): 106 to 111 s each on 16 vCPUs (AMD EPYC).", "r²SCAN optical spectrum in VASP, 4 runs (100 to 105 atoms): 376 to 596 s each on 16 vCPUs (AMD EPYC, Intel Xeon)."]}